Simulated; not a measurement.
{"series": "Guests put into the same voids of amorphous Ru₇₂B₂₈, in which only the guest changes", "guest": "Cu", "host": "amorphous Ru₇₂B₂₈", "what": "One extra Cu atom, put in turn into each cell's roomiest void and the roomiest that lies 4.5 Å or more from that, and the lowest way that was found out of the place in which it comes to rest. That can be the site of a host atom, which it has pushed away. These are single hops, often uphill or with neighbours moving too, and not a path across the film.", "method": "Plane-wave PAW DFT in our DFT code, in neutral cells at the host's own lattice, with a Gaussian smearing of 0.1 eV and no vibrational terms. r²SCAN relaxed the atoms to about 0.025 eV/Å, and ran climbing-image elastic bands to 0.06, at the one k-point (¼, ¼, ¼) and without the program's default test that a top has only one unstable direction. Its energies are single points with a search for lower electronic states, on a shifted 2×2×2 mesh, with a smooth cutoff centred on 510 eV, and are extrapolated to no smearing. PBEsol and RPBE have the same structures, scaled to the host's volume in that functional, with no relaxation or search of their own, so a very low barrier can come out negative. They start from r²SCAN's state, or for a foreign guest from V to Ni afresh, with a moment on it.", "search": "The learned potential PET-MAD-S 1.6 let the guest fall, up to six times, to any lower state that it found within 2 Å or behind a barrier under 0.3 eV. It then pulled it in up to 16 directions until it rested in a well 2 Å or more away, and relaxed up to six of those paths. r²SCAN ran up to four of the lowest. From r²SCAN's start, another learned potential then made bands to up to 32 points around the guest, and r²SCAN ran up to three of the lowest. Where r²SCAN met a lower start, both searches proposed again from there, for up to six rounds in all. r²SCAN's lowest band from the last start that moves the guest 1.8 Å or more is given, with any that ends in a well preferred. In 2 of the voids a like guest's result pointed to a much lower path or site, so its path, or its whole structure with this guest in its place, was tried too, with more rounds from any lower start. ", "definitions": "The solution energy is the cell's with the guest, less the host's and that of an atom of the guest's element. Where the host relaxed to a lower state once the guest was taken out, that state is the reference (host_settled_by_eV). The barrier is the path's top over its start, and the top over the element is the sum of those two. Any settling of the glass along the path counts in its top and end. Where the guest's resting place includes the chief moves of a still lower state, which the same cell reached once a guest was taken out in another run, that one is the reference (host_settled_in_another_run_by_eV). An element's reference is its crystal, relaxed in each functional: face-centred cubic Cu. A rate is (kT/h) exp(−barrier/kT), with that prefactor assumed, for a guest that is already at the start. It ignores the hop back, and so is no rate of diffusion. Neighbours lie within 0.45 Å of the sum of the two covalent radii. Charges and volumes are Bader's, and are null where the program warned of unstable basins at or beside the guest, and for Be, whose charges proved erratic. Moments are Hirshfeld's, and in a host that is otherwise no magnet a small one on the cell alone may be an artefact. atoms_near lists those within 3.6 Å of the guest, by their x, y and z from it in Å. band is at the one k-point, and gives each image's distance of the guest from its start in Å, and its energy in eV. Of the other bands, an unfinished one was usually stopped as too high, so its top is no saddle, and one to no well ends under 0.05 eV below its top. band's_warnings are the program's own codes. estimated_change_at_a_relaxed_volume_eV comes from the pressures and the bulk modulus, and isn't included in any value.", "lab_check": "This missed its check. In 16 scored cases in Pd–Cu–Si and Fe–Ni–B glasses, the main method's mean barrier was on average 58% from the measured activation energy of diffusion (as tabulated by Faupel et al., Rev. Mod. Phys., 2003), and too low in all, where our mark was 25%. So these single hops' barriers and rates shouldn't be taken for those of long-range diffusion. Changes between guests in one glass were off by a mean of 0.84 eV, or 95% of their measured size, and 29 of the 45 over 0.3 eV had the right sign. No solution energy was checked.", "known_errors": "Sites differ, so in nitrides and carbides a case's mean solution energy has a standard error of about 0.24 eV (34% of its typical size), and its mean barrier one of 0.23 eV (18%). In other hosts those are 0.16 eV (26%) and 0.18 eV (16%). A missed path leaves a barrier too high, and a missed site leaves a solution energy too high and usually its barrier too low. A settling of the glass that no run exposed counts as binding, and leaves a solution energy too low. The later rounds of the search lowered the first round's top by over 0.1 eV in 161 of 791 voids. In 5% of hops the motion across the top is chiefly the host's, so the barrier of the guest's own step may differ. In 15 cases, a search twice as hard from another seed moved 90 solution energies by a mean of 0.24 eV (31% of their mean size): 22 down and 14 up by over 0.1 eV, and at worst by 2.0. It moved 88 barriers by a mean of 0.29 eV (22% of their mean size): 22 down and 24 up by over 0.1 eV, and at worst by 2.5. It moved those 15 cases' mean barriers by a mean of 0.16 eV (12% of their mean size). Going from the one k-point to the mesh moved 1309 barriers of voids and vacancies by a mean of 0.05 eV (5% of their mean size), and a 3×3×3 mesh then moved 16 voids' barriers by a mean of 0.02 eV (1% of their mean size). VASP's r²SCAN, on the same structures, differed from 23 barriers by a mean of 0.005 eV (0.5% of their mean size). The test of a top's order left 13 voids' barriers unchanged, 12 of them in metallic glasses. Three more, in trial cells of nitrides, gave no comparison, as the repeat found a lower start. No larger cell was tried.", "the_host": {"cells": "3 periodic cells with no surface, chosen from four or five for a low energy and no strong Bragg peak, though so small a cell can be partly ordered or demixed. Learned potentials quenched them from the melt (NEP89, under 1 GPa, at about 10, 40 and 600 K/ps). The learned PET-MAD-S 1.6 annealed each briefly and kept whichever of 270 or more local disturbances, swaps of unlike atoms among them, lowered it, and r²SCAN relaxed it to about zero stress. Such a glass can still settle further, and a deposited film can be more porous, less pure or crystalline.", "atoms_in_a_cell": {"B": 30, "Ru": 78}, "in_r²SCAN_without_spin": {"density_g_cm3": 10.73, "one_cell's_rough_bulk_modulus_GPa": 310, "states_at_the_Fermi_level_per_eV_and_atom": 0.76, "mean_Bader_charges_e": {"B": -0.12, "Ru": 0.05}}}, "over_the_voids": {"solution_energy_eV": {"count": 6, "mean": {"r²SCAN": 1.06, "PBEsol": 1.03, "RPBE": 1.07}, "r²SCAN's_range": [0.37], "r²SCAN's_standard_error": 0.21, "methods'_agreement_beyond_0.05_eV": {"on_each_member's_sign": {"agree": 6, "disagree": 0}, "on_each_pair's_order": {"agree": 12, "disagree": 2, "too_close_to_tell": 1}}}, "barrier_eV": {"count": 6, "mean": {"r²SCAN": 1.58, "PBEsol": 1.71, "RPBE": 1.51}, "r²SCAN's_range": [0.6, 2.47], "r²SCAN's_standard_error": 0.26, "methods'_agreement_beyond_0.05_eV": {"on_each_member's_sign": {"agree": 6, "disagree": 0}, "on_each_pair's_order": {"agree": 14, "disagree": 0, "too_close_to_tell": 1}}}, "top_over_the_element_eV": {"count": 6, "mean": {"r²SCAN": 2.63, "PBEsol": 2.74, "RPBE": 2.58}, "r²SCAN's_range": [1.06], "r²SCAN's_standard_error": 0.35, "methods'_agreement_beyond_0.05_eV": {"on_each_member's_sign": {"agree": 6, "disagree": 0}, "on_each_pair's_order": {"agree": 14, "disagree": 0, "too_close_to_tell": 1}}}}, "voids": [{"cell": 1, "took_the_site_of_a_host_atom": "Ru", "barrier_eV": {"PBEsol": 2.04, "RPBE": 1.68}, "end_over_start_eV": {"PBEsol": 1.83}, "log10_of_the_hop's_rate_per_s": {"100 °C": {"r²SCAN": -11.9, "PBEsol": -14.7, "RPBE": -9.7, "spread": 5.0}, "400 °C": {"r²SCAN": -0.6, "PBEsol": -2.1, "RPBE": 0.6, "spread": 2.7}}, "in_r²SCAN": {"start's_distance_from_the_void_Å": 1.7, "at_the_start": {"neighbours": {"B": {"count": 2, "shortest_Å": 2.03, "mean_Å": 2.14}, "Ru": {"count": 9, "shortest_Å": 2.39, "mean_Å": 2.7}}, "charge_e": 0.13, "volume_Å³": 10.5, "moment_μB": 0.0}, "host_atoms_displaced_over_1_Å_at_the_start": {"B": 2, "Ru": 2}, "rise_in_the_cell's_pressure_on_insertion_GPa": 2.97, "estimated_change_at_a_relaxed_volume_eV": {"solution_energy": -0.11, "barrier": -0.1}, "at_the_top": {"neighbours": {"B": {"count": 2, "shortest_Å": 2.11, "mean_Å": 2.31}, "Ru": {"count": 9, "shortest_Å": 2.34, "mean_Å": 2.68}}, "charge_e": 0.12, "volume_Å³": 10.5, "moment_μB": 0.0, "atoms_near": "B -0.89 1.88 -0.38; Ru -1.19 1.20 1.63; Ru -0.22 -0.28 -2.36; Ru 1.45 -1.87 -0.44; Ru 1.48 -0.11 2.00; B -0.65 -0.77 2.29; Ru -1.13 -2.26 -0.98; Ru 2.61 0.26 -1.09; Ru 0.94 2.63 0.70; Ru -3.01 -0.31 -0.19; Ru 0.60 2.18 -2.09; B -2.24 -0.63 -2.19; Ru 0.75 -2.64 1.88; B 1.91 -1.08 -2.56; B 2.25 2.36 -0.96; Ru -2.19 1.76 -2.03; Ru -1.83 -2.43 1.69"}, "moving_most_across_the_top": "the guest", "at_the_end": {"neighbours": {"B": {"count": 3, "shortest_Å": 2.12, "mean_Å": 2.43}, "Ru": {"count": 7, "shortest_Å": 2.41, "mean_Å": 2.49}}, "charge_e": 0.13, "volume_Å³": 10.2, "moment_μB": 0.0}, "jump_Å": 2.49, "neighbours_left_behind": 6, "other_atoms_that_moved_over_1_Å": ["B 2.8", "B 1.6"], "band": [[0.0, 0.0], [0.2, 0.1], [0.5, 1.48], [0.4, 1.23], [0.1, 1.14], [0.4, 0.98], [0.2, 1.42], [0.8, 1.65], [1.7, 1.86], [2.3, 1.81], [2.5, 1.74]], "other_bands'_tops_eV": ["2.02", "3.39 (unfinished)"], "moved_with_spin": false, "rise_in_the_cell's_pressure_from_start_to_top_GPa": 1.11}}, {"cell": 1, "solution_energy_eV": {"r²SCAN": 1.28, "PBEsol": 1.22, "RPBE": 1.36}, "barrier_eV": {"r²SCAN": 1.89, "PBEsol": 2.06, "RPBE": 1.76}, "top_over_the_element_eV": {"r²SCAN": 3.16, "PBEsol": 3.28, "RPBE": 3.12}, "end_over_start_eV": {"r²SCAN": 1.42, "PBEsol": 1.6, "RPBE": 1.29}, "log10_of_the_hop's_rate_per_s": {"100 °C": {"r²SCAN": -12.6, "PBEsol": -14.9, "RPBE": -10.9, "spread": 4.0}, "400 °C": {"r²SCAN": -1.0, "PBEsol": -2.3, "RPBE": 0.0, "spread": 2.3}}, "in_r²SCAN": {"start's_distance_from_the_void_Å": 0.8, "at_the_start": {"neighbours": {"B": {"count": 2, "shortest_Å": 2.23, "mean_Å": 2.28}, "Ru": {"count": 9, "shortest_Å": 2.5, "mean_Å": 2.6}}, "charge_e": 0.14, "volume_Å³": 10.0, "moment_μB": 0.0}, "host_atoms_displaced_over_1_Å_at_the_start": {"B": 1, "Ru": 1}, "rise_in_the_cell's_pressure_on_insertion_GPa": 2.33, "estimated_change_at_a_relaxed_volume_eV": {"solution_energy": -0.06, "barrier": -0.13}, "at_the_top": {"neighbours": {"B": {"count": 3, "shortest_Å": 2.0, "mean_Å": 2.18}, "Ru": {"count": 9, "shortest_Å": 2.33, "mean_Å": 2.73}}, "charge_e": 0.17, "volume_Å³": 10.4, "moment_μB": 0.0}, "moving_most_across_the_top": "the guest", "at_the_end": {"neighbours": {"B": {"count": 3, "shortest_Å": 2.12, "mean_Å": 2.25}, "Ru": {"count": 9, "shortest_Å": 2.46, "mean_Å": 2.63}}, "charge_e": 0.15, "volume_Å³": 10.1, "moment_μB": 0.0}, "jump_Å": 2.52, "neighbours_left_behind": 6, "other_atoms_that_moved_over_1_Å": ["B 2.1", "B 1.2"], "band": [[0.0, 0.0], [0.1, 0.07], [0.1, 0.2], [0.1, 0.2], [0.9, 1.21], [1.8, 1.85], [2.4, 1.72], [2.4, 1.75], [2.5, 1.49], [2.5, 1.41]], "other_bands'_tops_eV": ["1.89", "2.05 (unfinished)", "2.08 (unfinished)", "2.47 (unfinished)", "2.52 (unfinished)"], "moved_with_spin": false, "rise_in_the_cell's_pressure_from_start_to_top_GPa": 1.64}}, {"cell": 2, "took_the_site_of_a_host_atom": "B", "solution_energy_eV": {"r²SCAN": 1.17, "PBEsol": 1.3, "RPBE": 1.12}, "barrier_eV": {"r²SCAN": 1.28, "PBEsol": 1.19, "RPBE": 1.29}, "top_over_the_element_eV": {"r²SCAN": 2.45, "PBEsol": 2.5, "RPBE": 2.41}, "end_over_start_eV": {"r²SCAN": 1.07, "PBEsol": 1.01, "RPBE": 1.09}, "log10_of_the_hop's_rate_per_s": {"100 °C": {"r²SCAN": -4.5, "PBEsol": -3.2, "RPBE": -4.5, "spread": 1.3}, "400 °C": {"r²SCAN": 3.5, "PBEsol": 4.2, "RPBE": 3.5, "spread": 0.7}}, "in_r²SCAN": {"start's_distance_from_the_void_Å": 3.4, "at_the_start": {"neighbours": {"B": {"count": 1, "shortest_Å": 2.05, "mean_Å": 2.05}, "Ru": {"count": 10, "shortest_Å": 2.49, "mean_Å": 2.65}}, "charge_e": 0.1, "volume_Å³": 10.4, "moment_μB": 0.0, "atoms_near": "B -0.25 0.80 -1.87; Ru -0.16 -0.03 2.48; Ru -2.34 0.03 0.89; Ru 2.05 -1.48 0.24; Ru 1.24 -0.52 -2.22; Ru -1.73 -0.89 -1.74; Ru 2.06 1.17 1.15; Ru -0.53 -2.61 0.11; B 2.57 0.37 -0.78; Ru 1.28 2.16 -1.23; Ru -1.69 1.97 -1.09; Ru -0.14 2.65 1.08; B 2.14 -0.74 2.32; B 0.61 1.80 2.80; Ru 0.86 -2.51 2.32"}, "host_atoms_displaced_over_1_Å_at_the_start": {"B": 1}, "rise_in_the_cell's_pressure_on_insertion_GPa": 3.5, "estimated_change_at_a_relaxed_volume_eV": {"solution_energy": -0.15, "barrier": 0.02}, "at_the_top": {"neighbours": {"B": {"count": 1, "shortest_Å": 1.95, "mean_Å": 1.95}, "Ru": {"count": 8, "shortest_Å": 2.36, "mean_Å": 2.57}}, "charge_e": 0.02, "volume_Å³": 10.4, "moment_μB": 0.0}, "moving_most_across_the_top": "the guest", "at_the_end": {"neighbours": {"B": {"count": 2, "shortest_Å": 2.0, "mean_Å": 2.16}, "Ru": {"count": 8, "shortest_Å": 2.34, "mean_Å": 2.54}}, "charge_e": -0.04, "volume_Å³": 10.1, "moment_μB": 0.0}, "jump_Å": 3.47, "neighbours_left_behind": 8, "other_atoms_that_moved_over_1_Å": ["B 1.7"], "band": [[0.0, 0.0], [0.0, 0.03], [0.1, 0.71], [0.2, 1.05], [1.0], [1.5, 1.27], [1.5, 1.15], [1.8, 1.16], [2.9, 1.28], [3.1, 1.1], [3.5, 1.25]], "band's_warnings": ["neb_end_point"], "other_bands'_tops_eV": ["1.47", "1.56", "2.23 (unfinished)", "2.47 (unfinished)"], "moved_with_spin": false, "rise_in_the_cell's_pressure_from_start_to_top_GPa": -0.29}}, {"cell": 2, "took_the_site_of_a_host_atom": "Ru", "solution_energy_eV": {"r²SCAN": 1.42, "PBEsol": 1.54, "RPBE": 1.38}, "barrier_eV": {"r²SCAN": 1.39, "PBEsol": 1.48, "RPBE": 1.45}, "top_over_the_element_eV": {"r²SCAN": 2.82, "PBEsol": 3.01, "RPBE": 2.84}, "end_over_start_eV": {"r²SCAN": 0.67, "PBEsol": 0.78, "RPBE": 0.74}, "log10_of_the_hop's_rate_per_s": {"100 °C": {"r²SCAN": -5.9, "PBEsol": -7.1, "RPBE": -6.7, "spread": 1.2}, "400 °C": {"r²SCAN": 2.7, "PBEsol": 2.1, "RPBE": 2.3, "spread": 0.6}}, "in_r²SCAN": {"start's_distance_from_the_void_Å": 2.0, "at_the_start": {"neighbours": {"B": {"count": 2, "shortest_Å": 2.09, "mean_Å": 2.24}, "Ru": {"count": 10, "shortest_Å": 2.52, "mean_Å": 2.76}}, "charge_e": 0.15, "volume_Å³": 11.0, "moment_μB": 0.0}, "host_atoms_displaced_over_1_Å_at_the_start": {"Ru": 3}, "rise_in_the_cell's_pressure_on_insertion_GPa": 3.35, "estimated_change_at_a_relaxed_volume_eV": {"solution_energy": -0.13, "barrier": -0.07}, "at_the_top": {"neighbours": {"B": {"count": 2, "shortest_Å": 2.38, "mean_Å": 2.42}, "Ru": {"count": 9, "shortest_Å": 2.31, "mean_Å": 2.66}}, "charge_e": 0.13, "volume_Å³": 10.4, "moment_μB": 0.0, "atoms_near": "Ru 0.52 -1.08 -1.98; B 1.72 -1.64 -0.10; Ru -0.05 -2.15 1.13; Ru -1.14 1.97 0.85; B -1.44 -0.21 -1.98; Ru -0.85 -0.13 2.32; Ru 1.49 1.54 1.26; Ru 0.03 1.82 -1.82; Ru 2.76 -0.01 -0.98; B -2.18 -1.59 1.26; Ru -2.44 1.50 -1.21; Ru -1.80 -2.49 -0.77; B -0.39 0.34 -3.41; Ru -3.44 0.06 0.72"}, "moving_most_across_the_top": "the guest", "at_the_end": {"neighbours": {"B": {"count": 1, "shortest_Å": 2.14, "mean_Å": 2.14}, "Ru": {"count": 10, "shortest_Å": 2.36, "mean_Å": 2.72}}, "charge_e": 0.1, "volume_Å³": 11.2, "moment_μB": 0.0}, "jump_Å": 3.53, "neighbours_left_behind": 9, "other_atoms_that_moved_over_1_Å": ["Ru 1.8", "B 1.7", "B 1.4", "B 1.3", "Ru 1.1"], "band": [[0.0, 0.0], [0.2, 0.29], [0.1, 0.17], [0.2, 0.42], [0.5, 0.74], [0.6, 0.55], [1.0], [1.2, 0.54], [1.4, 0.78], [2.5, 1.52], [3.5, 0.72]], "other_bands'_tops_eV": ["2.13 (unfinished)", "2.36 (unfinished)", "2.56 (unfinished)", "3.45 (unfinished)"], "moved_with_spin": false, "rise_in_the_cell's_pressure_from_start_to_top_GPa": 0.8}}, {"cell": 3, "solution_energy_eV": {"r²SCAN": 0.46, "PBEsol": 0.21, "RPBE": 0.5}, "barrier_eV": {"r²SCAN": 0.6, "PBEsol": 0.9, "RPBE": 0.6}, "top_over_the_element_eV": {"r²SCAN": 1.06, "PBEsol": 1.11, "RPBE": 1.09}, "end_over_start_eV": {"r²SCAN": 0.37, "PBEsol": 0.69, "RPBE": 0.3}, "log10_of_the_hop's_rate_per_s": {"100 °C": {"r²SCAN": 4.9, "PBEsol": 0.7, "RPBE": 4.8, "spread": 4.2}, "400 °C": {"r²SCAN": 8.7, "PBEsol": 6.4, "RPBE": 8.7, "spread": 2.3}}, "host_settled_by_eV": {"r²SCAN": 0.08}, "in_r²SCAN": {"start's_distance_from_the_void_Å": 0.2, "at_the_start": {"neighbours": {"B": {"count": 3, "shortest_Å": 2.0, "mean_Å": 2.11}, "Ru": {"count": 9, "shortest_Å": 2.38, "mean_Å": 2.61}}, "charge_e": 0.09, "volume_Å³": 9.3, "moment_μB": 0.0}, "host_atoms_displaced_over_1_Å_at_the_start": {}, "rise_in_the_cell's_pressure_on_insertion_GPa": 1.51, "estimated_change_at_a_relaxed_volume_eV": {"solution_energy": -0.05, "barrier": -0.09}, "at_the_top": {"neighbours": {"B": {"count": 3, "shortest_Å": 2.0, "mean_Å": 2.06}, "Ru": {"count": 9, "shortest_Å": 2.43, "mean_Å": 2.71}}, "charge_e": 0.14, "volume_Å³": 9.7, "moment_μB": 0.0, "atoms_near": "B -1.10 1.39 0.92; B -1.16 -1.73 0.14; B 1.79 1.04 -0.37; Ru 2.03 -0.49 1.25; Ru 0.31 1.29 -2.06; Ru -2.42 -0.09 0.58; Ru -0.27 -1.85 -1.78; Ru -0.28 -1.15 2.41; Ru 0.62 1.52 2.26; Ru 2.14 -0.69 -1.69; Ru 0.52 -2.87 0.48; Ru -2.00 0.07 -2.45; Ru -2.09 2.27 -0.97"}, "moving_most_across_the_top": "B, 2.0 Å from the guest", "at_the_end": {"neighbours": {"B": {"count": 3, "shortest_Å": 2.08, "mean_Å": 2.22}, "Ru": {"count": 7, "shortest_Å": 2.42, "mean_Å": 2.59}}, "charge_e": 0.19, "volume_Å³": 10.2, "moment_μB": 0.0}, "jump_Å": 1.9, "neighbours_left_behind": 6, "other_atoms_that_moved_over_1_Å": ["B 2.0", "B 1.2", "B 1.2"], "band": [[0.0, 0.0], [0.1, 0.11], [0.2, 0.02], [0.2, 0.09], [0.2, 0.04], [0.2, 0.28], [0.2, 0.25], [0.4], [0.6, 0.29], [1.3, 0.41], [1.9, 0.24]], "other_bands'_tops_eV": ["0.44", "1.26", "1.68", "1.39 (unfinished)", "2.04 (unfinished)", "2.05 (unfinished)", "2.26 (unfinished)"], "moved_with_spin": false, "rise_in_the_cell's_pressure_from_start_to_top_GPa": 1.35}}, {"cell": 3, "solution_energy_eV": {"r²SCAN": 0.37, "PBEsol": 0.27, "RPBE": 0.48}, "barrier_eV": {"r²SCAN": 2.47, "PBEsol": 2.6, "RPBE": 2.26}, "top_over_the_element_eV": {"r²SCAN": 2.83, "PBEsol": 2.87, "RPBE": 2.73}, "end_over_start_eV": {"r²SCAN": 1.72, "PBEsol": 1.82, "RPBE": 1.5}, "log10_of_the_hop's_rate_per_s": {"100 °C": {"r²SCAN": -20.4, "PBEsol": -22.2, "RPBE": -17.6, "spread": 4.6}, "400 °C": {"r²SCAN": -5.3, "PBEsol": -6.3, "RPBE": -3.8, "spread": 2.5}}, "host_settled_in_another_run_by_eV": {"r²SCAN": 0.17}, "in_r²SCAN": {"start's_distance_from_the_void_Å": 0.5, "at_the_start": {"neighbours": {"B": {"count": 1, "shortest_Å": 2.31, "mean_Å": 2.31}, "Ru": {"count": 10, "shortest_Å": 2.38, "mean_Å": 2.62}}, "charge_e": 0.12, "volume_Å³": 10.0, "moment_μB": 0.0}, "host_atoms_displaced_over_1_Å_at_the_start": {"B": 2, "Ru": 1}, "rise_in_the_cell's_pressure_on_insertion_GPa": 2.26, "estimated_change_at_a_relaxed_volume_eV": {"solution_energy": -0.11, "barrier": -0.13}, "at_the_top": {"neighbours": {"B": {"count": 2, "shortest_Å": 2.25, "mean_Å": 2.32}, "Ru": {"count": 9, "shortest_Å": 2.52, "mean_Å": 2.66}}, "charge_e": 0.15, "volume_Å³": 10.8, "moment_μB": 0.0, "atoms_near": "B 1.16 1.54 -1.15; B -1.06 -1.93 -0.95; Ru 1.02 -1.49 -1.76; Ru -1.09 1.67 -1.56; Ru -2.46 -0.55 -0.25; Ru 0.86 -0.05 2.40; Ru 2.29 1.01 0.55; Ru -0.90 -1.94 1.53; Ru 0.16 2.58 0.68; Ru 2.31 -1.60 0.63; Ru -0.91 -0.53 -2.89; Ru 0.39 -3.39 -0.22; Ru 2.92 -0.15 -1.89; Ru -2.63 1.37 1.85"}, "moving_most_across_the_top": "B, 4.0 Å from the guest", "at_the_end": {"neighbours": {"B": {"count": 2, "shortest_Å": 2.26, "mean_Å": 2.29}, "Ru": {"count": 11, "shortest_Å": 2.6, "mean_Å": 2.75}}, "charge_e": 0.17, "volume_Å³": 10.9, "moment_μB": 0.0}, "jump_Å": 2.17, "neighbours_left_behind": 5, "other_atoms_that_moved_over_1_Å": ["Ru 2.5", "B 1.9"], "band": [[0.0, 0.0], [0.0, 0.02], [0.2, 0.14], [0.5, 0.54], [0.8, 0.9], [1.2, 1.53], [1.5, 1.96], [1.7], [1.9, 1.83], [2.1, 1.53], [2.2, 1.35]], "other_bands'_tops_eV": ["1.53 (to no well)", "2.37 (unfinished)", "2.55 (unfinished)", "2.70 (unfinished)", "3.11 (unfinished)", "3.13 (unfinished)"], "moved_with_spin": false, "rise_in_the_cell's_pressure_from_start_to_top_GPa": 1.36}}], "run_times": ["a search for paths on the learned potential PET-MAD-S 1.6 (109 atoms): 3,764 s on 16 vCPUs (Intel Xeon).", "r²SCAN relaxations and elastic bands in our DFT code, for a guest in a void, 12 runs (109 atoms): 64 to 152 s each on one H200.", "searches for saddles and their ends with a learned potential, and not DFT, 6 runs (109 atoms): 67 to 145 s each on one shared H100.", "searches for lower electronic states, and single points in r²SCAN, PBEsol and RPBE, in our DFT code, 8 runs (108 to 109 atoms): 33 to 105 s each on one H200.", "r²SCAN relaxations and elastic bands in our DFT code, for a guest in a void, 3 runs (109 atoms): 32 to 52 s each on one H100.", "searches for lower electronic states, and single points in r²SCAN, PBEsol and RPBE, in our DFT code, 2 runs (108 to 109 atoms): 31 to 84 s each on one H100.", "r²SCAN relaxation of an element's crystal in our DFT code (1 atoms): 9 s on 8 vCPUs (AMD EPYC).", "PBEsol relaxation of an element's crystal in our DFT code (1 atoms): 7 s on 8 vCPUs (AMD EPYC).", "RPBE relaxation of an element's crystal in our DFT code (1 atoms): 8 s on 8 vCPUs (AMD EPYC)."]}